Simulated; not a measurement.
{"formula": "CoCu2", "space_group": "Cmcm", "property": "relaxed structure and formation energy", "method": {"name": "r²SCAN", "program": "dft", "known_error": "On magnetic metals in our tests, it missed measured formation enthalpies by 0.08 eV per atom and volumes by 2% on average. Its competing phases and elements may have used any of our builds. Put on one zero, their energies agreed within 0.13 meV per atom in nine of ten, but about one magnetic run in fifty ended in another state."}, "notes": ["A learned potential took the relaxation's first steps, and DFT finished it. No distortion of lower symmetry was looked for, except any that an order of spins or orbitals brings, so the crystal may be unstable against one.", "The hull is built from a list of measured and predicted phases of these elements, in the same method. Most of those were relaxed by a learned potential and then loosely by DFT, which in a few left the potential's cell as it was.", "In our tests the cohesive energies of 22 transition metals missed by 0.4 eV per atom on average, and a compound carries its elements' errors in proportion.", "The states at the Fermi level are averaged over about 0.1 eV.", "A label such as Cu1 counts that element's sites, in the structure's order.", "The formation energy is relative to ferromagnetic fcc Co (lower in r²SCAN than its usual form) and fcc Cu.", "Our list of phases has no other structure of this formula, so none was compared.", "r²SCAN puts the magnetic metals Cr, Fe and Co too low in energy beside many of their compounds, so one that has been made can seem unstable, most of all where that element is among its competing phases. In our tests, the formation energies of CoSb, Co₂P, Zr₂Co, HfCo₂, FeGe, FeSi and Cr₃Si lay about 0.1 to 0.2 eV per atom above measured ones, but those of Pt's alloys with Cr or Fe (CrPt₃, FePt, FePt₃ and Fe₃Pt) lay about as far below.", "r²SCAN can give a metal moments that are too large, or that the real one lacks, and can choose the wrong order."], "structure": {"cell": {"a": 2.498, "b": 13.198, "c": 4.112}, "sites": [["Co", "4c", 0, 0.2283, 0.25], ["Cu", "4c", 0, 0.5588, 0.25], ["Cu", "4c", 0, 0.8922, 0.25]], "relaxed_in": "r²SCAN", "before_relaxation": {"source": "a calculated one from the Alexandria database", "space_group": "Cmcm", "cell": {"a": 2.513, "b": 13.447, "c": 4.119}, "sites": [["Co", "4c", 0, 0.2243, 0.25], ["Cu", "4c", 0, 0.5562, 0.25], ["Cu", "4c", 0, 0.8878, 0.25]]}}, "values": {"formation_energy_eV_per_atom": 0.107, "energy_above_hull_meV_per_atom": 107, "cohesive_energy_eV_per_atom": 4.06, "band_gap_eV": 0.0, "states_at_fermi_level_per_eV_per_atom": 0.49, "unenhanced_sommerfeld_coefficient_mJ_per_K2_per_mol_of_atoms": 1.15, "density_g_per_cm3": 9.12, "volume_Å3_per_atom": 11.3, "magnetic_order": "antiferromagnetic", "kind_of_order_is_decided_in_this_method": true, "net_moment_μB_per_formula_unit": 0.0, "dimensions_of_bonding": 3, "is_polar": false, "nearest_neighbours_Å": {"Co–Co": 2.47, "Cu–Cu": 2.49}, "neighbours": {"Co": "6 Co (4 at 2.47 and 2 at 2.50 Å) and 6 Cu (2 at 2.50, 2 at 2.56 and 2 at 2.60 Å) [anticuboctahedron]", "Cu1": "10 Cu at 2.49 to 2.58 Å and 2 Co at 2.56 Å [anticuboctahedron]", "Cu2": "8 Cu (4 at 2.49, 2 at 2.50 and 2 at 2.53 Å) and 4 Co (2 at 2.50 and 2 at 2.60 Å) [anticuboctahedron]"}, "lowest_mixture_of_other_formulas": [{"formula": "Cu", "share_of_atoms": 0.667}, {"formula": "Co", "share_of_atoms": 0.333}], "energy_above_that_mixture_meV_per_atom": 107}, "run_times": {"relaxation_and_ground_state": ["The learned potential PET-OMat, first guess at the structure, which DFT may not use (6 atoms): 10 s on 4 vCPUs (AMD EPYC).", "r²SCAN single point, 10 runs: from 3 s (6 atoms, 450 k-points, light settings) to 67 s (12 atoms, 640 k-points, spin-polarised) on 4 vCPUs, summing to 5.2 min.", "r²SCAN single point, 6 runs (spin-polarised, light settings): from 6 s (12 atoms, 225 k-points) to 55 s (12 atoms, 240 k-points) on 16 vCPUs, summing to 2.5 min.", "r²SCAN relaxation, 3 runs (spin-polarised): from 23 s (6 atoms, 1,280 k-points, 5 steps) to 35 s (12 atoms, 640 k-points, 4 steps) on 16 vCPUs, summing to 84 s.", "r²SCAN relaxation (6 atoms, 560 k-points, spin-polarised, 6 steps): 53 s on 4 vCPUs (Intel Xeon Platinum 8488C).", "r²SCAN single point with band energies (12 atoms, 640 k-points, bands at 299 k-points, spin-polarised): 91 s on 4 vCPUs (AMD EPYC 9R45).", "Together these used 93 vCPU-minutes."]}}